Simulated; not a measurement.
{"formula": "La4ZnGa3", "space_group": "I4/mmm", "property": "surface energy and work function", "of": {"face": "(0 0 1)", "terminations": ["ZnGa, with 2 La at 1.90 Å beneath it as cut", "2 La, with 2 Ga at 1.90 Å beneath it as cut"]}, "method": {"name": "r²SCAN on a slab", "program": "dft", "known_error": "In our r²SCAN tests, work functions were 0.2 eV too low on average and up to 0.7 (37 faces of 16 crystals), and five elements' mean surface energies within 21% of measurement; compounds' are untested."}, "notes": ["The surface stress is rough: in our test on one face of a metal, it went from 0.8 to 1.9 N/m with the mesh and the thickness.", "The cut breaks 14.2 La–Ga (3.27 Å), 14.2 La–Zn (3.27 Å) and 7.1 La–La (3.81 Å) bonds per nm², for the two new faces together.", "The slab's two sides differ, so its energy and stress are their means, and any pair of numbers is in the order of the terminations.", "The slab is bare and stoichiometric. A learned potential (PET-OMat) chose its cut and starting positions, from which r²SCAN relaxed it, with its middle held. A reconstruction may have been missed, and no other thickness was tried."], "values": {"mean_surface_energy_J_per_m2": 1.18, "work_function_eV": [4.28, 3.18], "mean_tensile_surface_stress_averaged_over_directions_N_per_m": 0.7, "outer_atoms_move_out_from_slab_middle_A": [{"Zn": -0.09, "Ga": -0.22}, {"La": -0.09}]}, "structure": {"cell": {"a": 5.313, "c": 15.214}, "sites": [["La", "8g", 0, 0.5, 0.1251], ["Zn", "2a", 0, 0, 0], ["Ga", "2b", 0, 0, 0.5], ["Ga", "4e", 0, 0, 0.2478]], "relaxed_in": "r²SCAN", "starting_structure": "a calculated one from the Alexandria database", "slab": {"atoms": 16, "thickness_A": 15.2, "surface_cell": {"a": 5.31, "b": 5.31, "gamma": 90.0}}}, "ground_state": {"method": "r²SCAN", "program": "dft", "energy_above_hull_meV_per_atom": 50, "magnetic_order": "none"}, "notes_on_the_results": {"notes": ["Another cut of this face gives 1.08 J/m²."]}, "run_times": {"this_property": ["The learned potential PET-OMat, first guess at the structure, which DFT may not use (8 atoms): 11 s on 4 vCPUs (AMD EPYC).", "The learned potential PET-OMat, screening and relaxations of candidate slabs, 4 runs (at most 112 atoms): from 32 s (1 face) to 5.5 min (14 faces) on 16 vCPUs (AMD EPYC), summing to 7.5 min.", "r²SCAN relaxation in a fixed cell, 5 runs (cell with vacuum): from 25 s (16 atoms, 49 k-points, 4 steps) to 6.0 min (48 atoms, 20 k-points, 11 steps) on 16 vCPUs (Intel Xeon), summing to 13 min.", "r²SCAN single point, 9 runs: from 42 s (16 atoms, 121 k-points, cell with vacuum) to 7.0 min (48 atoms, 42 k-points, cell with vacuum) on 16 vCPUs (Intel Xeon), summing to 21 min.", "r²SCAN single point (8 atoms, 1,089 k-points): 90 s on 4 vCPUs (Intel Xeon).", "Together these used 11 vCPU-hours.", "These runs were for 5 cuts of its faces together."]}}